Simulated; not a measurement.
{"formula": "BSeF", "space_group": "R3m", "property": "orbital make-up of the electronic states", "method": {"name": "r²SCAN+rVV10, with Löwdin's projections of the states", "program": "our DFT code", "known_error": "In our tests on 61 crystals, our DFT code and VASP agreed within 0.05 eV on a centre and 1 point on a share nine times in ten, but another choice of orbitals often changes a share by 10 to 60% of itself, and typically moves a centre by 0.1 eV, or by 0.3 for an early metal's d and 0.7 for a metal's p."}, "notes": ["Our DFT code projects the states on free atoms' orbitals, made orthogonal by Löwdin's method, and our own script averages over energy, so counts and shares are approximate.", "A shell's centre is the mean energy of the middle 80% of its filled states, over all its element's atoms, and its marks are the means around their 10% and 90% points. Its count includes its share of the bonds, so a formally empty shell has one too.", "What a shell has below the lowest energy that is counted, as in the 2s bands of N, O and F, is left out, so its count can be short.", "Energies are from the valence-band top, and states are counted down to −12 eV. A shell may have gaps between its marks, so its centre is a mean and needn't be a level. Weight in a distant band can pull a mark far out, and the centre too.", "The shares of the highest filled and the lowest empty state are means over any states that are degenerate with them. Those within 0.3 eV can differ, since a flatter band nearby can outweigh that state.", "These states are calculated without spin–orbit coupling, which would split Se 4p.", "The remaining notes are on the crystal's structure and ground state.", "The gap in r²SCAN+rVV10 is typically 20 to 30% too narrow, by our tests."], "caution": "Some of these results are doubtful; see the notes after them.", "values": {"filled_shells": {"B 2p": {"electrons_per_atom": 1.5, "centre_eV": -4.68, "lower_mark_eV": -7.0, "upper_mark_eV": -1.2}, "Se 4p": {"electrons_per_atom": 4.0, "centre_eV": -2.9, "lower_mark_eV": -6.9, "upper_mark_eV": -1.1}, "F 2p": {"electrons_per_atom": 5.4, "centre_eV": -5.93, "lower_mark_eV": -8.2, "upper_mark_eV": -2.9}}, "shares_within_0.3_eV_of_the_valence_band_top_percent": {"Se 4p": 68, "B 2p": 23, "F 2p": 8, "the rest": 2}, "shares_within_0.3_eV_of_the_conduction_band_bottom_percent": {"Se 4p": 25, "B 2p": 24, "F 2p": 1, "the rest": 50}, "shares_of_the_highest_filled_state_percent": {"Se 4p": 69, "B 2p": 22, "F 2p": 7, "the rest": 1}, "shares_of_the_lowest_empty_state_percent": {"Se 4p": 28, "B 2p": 18, "F 2p": 1, "the rest": 54}}, "structure": {"cell": {"a": 3.276, "c": 15.352}, "sites": [["B", "3a", 0, 0, 0], ["Se", "3a", 0, 0, 0.3932], ["F", "3a", 0, 0, 0.9127]], "relaxed_in": "r²SCAN+rVV10", "starting_structure": "a calculated one from the Alexandria database"}, "ground_state": {"method": "r²SCAN+rVV10", "program": "our DFT code", "energy_above_hull_meV_per_atom": 30, "magnetic_order": "none"}, "notes_on_the_results": {"notes": ["The rest of the states lies in shells that aren't named, such as most elements' outer s, or in no orbital, as between the atoms. At the conduction-band bottom it is so large that the named shells are a poor description."]}, "run_times": {"this_property": ["Our DFT code, r²SCAN+rVV10 single point with density of states (3 atoms, 9×9×9 k-mesh, 20×20×20 k-mesh for the density of states): 27 s on 4 vCPUs (AMD EPYC)."]}}